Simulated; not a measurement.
{"formula": "PbS2", "space_group": "Pa-3", "property": "spin–orbit splittings at the band edges", "method": {"name": "r²SCAN with spin–orbit coupling", "program": "dft", "known_error": "In our tests on 11 semiconductors with no atom heavier than tellurium, r²SCAN's split-off energies were typically 5% under the measured ones (in Carrier and Wei, arXiv:cond-mat/0403409), while its gaps are usually too narrow, and its spin splittings have had only one test against measurement (Sakano et al., arXiv:1205.3005)."}, "notes": ["The bands, and so the gap, were made self-consistent with spin–orbit coupling, with no atom moved.", "The crystal has an inversion, which with time reversal keeps every level twofold, so no band's spins are split.", "The remaining notes are on the crystal's structure and ground state.", "Without spin–orbit coupling, the gap in r²SCAN+rVV10 of a compound of Pb, Bi or Po can be far wider than the real one, as it is in PbTe and Bi₂Te₃.", "With spin–orbit coupling a gap in r²SCAN+rVV10 is usually too narrow, so it needn't be nearer the real one than the gap without."], "caution": "The crystal's structure or ground state is in some doubt; see the notes after the results.", "structure": {"cell": {"a": 6.885}, "sites": [["Pb", "4a", 0, 0, 0], ["S", "8c", 0.4128, 0.4128, 0.4128]], "relaxed_in": "r²SCAN+rVV10", "starting_structure": "a calculated one from the Open Quantum Materials Database"}, "values": {"r²SCAN_gap_without_the_coupling_eV": 0.98, "r²SCAN_gap_with_the_coupling_eV": 0.71, "valence_top_at": "Γ", "conduction_bottom_at": "Γ", "valence_split_off_energy_eV": 0.048, "valence_spin_splitting_meV": 0, "valence_spin_splitting_coefficient_α_eV_Å": 0, "conduction_spin_splitting_meV": 0, "conduction_spin_splitting_coefficient_α_eV_Å": 0}, "ground_state": {"method": "r²SCAN+rVV10", "program": "dft", "energy_above_hull_meV_per_atom": 73, "magnetic_order": "none"}, "notes_on_the_results": {"notes": ["Without the coupling, the valence edge at Γ is a threefold level. With it, the edge there is fourfold, counting spins, and a twofold level lies 48 meV lower, which is the split-off energy.", "Without the coupling, the conduction edge isn't a threefold level that lies clear of the other bands, so it gets no split-off energy.", "The remaining notes are on the crystal's structure and ground state.", "Another structure of this formula, one from the Materials Project in space group I4/mcm, lies 46 meV per atom below the crystal."]}, "run_times": {"this_property": ["r²SCAN single point, 2 runs (12 atoms): 6 s (32 k-points) and 8 s (128 k-points) on 4 vCPUs (AMD EPYC).", "r²SCAN single point with band energies, 3 runs (12 atoms, 5×5×5 k-mesh): from 5 s (bands at 7 k-points) to 14 s (bands at 35 k-points) on 4 vCPUs (AMD EPYC), summing to 27 s.", "r²SCAN+SOC single point with band energies (12 atoms, 54 k-points, with a search for the band edges over many further k-points): 16 s on 16 vCPUs (Intel Xeon).", "Together these used 7.0 vCPU-minutes."]}}